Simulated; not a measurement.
{"material": "NaTa₀.₅Nb₀.₅O₃/KNbO₃ on NaTa₀.₅Nb₀.₅O₃(001)", "family": "junctions of perovskite oxides", "design": {"substrate": "NaTa0.5Nb0.5O3", "face": "001", "first": "NaTa0.5Nb0.5O3", "second": "KNbO3"}, "junction": "NaTa₀.₅Nb₀.₅O₃/KNbO₃ on NaTa₀.₅Nb₀.₅O₃(001)", "structure": "perovskite", "substrate": "NaTa₀.₅Nb₀.₅O₃", "face": "(001)", "method": {"program": "dft", "version": "0.2.0 for most permittivities and relaxations of superlattices", "settings": "PAW at 520 eV. Each layer is relaxed in r²SCAN as a strained bulk crystal. Its band edges are those of a dielectric-dependent hybrid, which is PBE0 with its share of exact exchange set once to the inverse of the layer's electronic permittivity in r²SCAN. r²SCAN adds the shifts from a finer k-mesh and from spin–orbit coupling. The potentials at the atoms of an r²SCAN superlattice line up the two layers, whose middles are held while the interfaces relax, and the barriers are the mean of its two interfaces'."}, "check_against_measurements": {"summary": "The barrier for holes was compared with five measured junctions (Schafranek et al., 2011; Treske et al., 2015; Baniecki et al., 2017; Kim et al., 2019; Hoffmann et al., 2026), which are too few for a verdict. Two of the five are photoemission values that their authors think 0.3 and 0.4 eV too small, and two more junctions were left out since laboratories disagree. Its mean error was 0.58 eV in a value, more than the measured values' mean size of 0.34 eV, and 0.43 eV in a change between two junctions, which beats predicting no change (0.73 eV) only through one of the five. Two barriers calculated as 1.1 eV were measured as 0.16 and 0.30 eV, and one calculated as −0.54 eV as 0.15 eV. HSE06, which hadn't been chosen beforehand, did better on the same five, with 0.37 eV in a value and 0.16 eV in a change. The barrier for electrons did worse than predicting no change, with a mean error of 1.2 eV on six junctions, whose values were derived from valence offsets and gaps, or from tunnelling fits that their authors call underestimates (Kim et al., 2017 and 2019; Cho et al., 2021). Alloys and the gaps are unchecked.", "properties": {"barrier for holes": {"bar": "missed, with too few cases, an error in a change of 0.43 eV, against a bar of 0.35 and 0.73 for predicting no change, and an error in a value of 0.58 eV, against a bar of 0.17", "least_change_taken_as_resolved": "0.75 eV"}}, "failed": {"barrier for electrons": "an error in a change of 0.83 eV, against a bar of 0.13 and 0.27 for predicting no change"}}, "warnings": "An alloy is one small ordered cell, the interfaces are undoped, and the atoms don't vibrate. Whether a layer could be grown, or would relax its strain, separate or take another structure, is untested. Each bulk layer keeps a centre of inversion, so a ferroelectric is calculated unpolarised. The superlattice's free planes can polarise. In five junctions with a titanate, barring their moves in the plane changed the r²SCAN line-up by up to 0.05 eV. Relaxed in the DFT code's r²SCAN, eleven alloys' lattice constants lay from 0.1% below to 0.8% above the interpolated ones, so an alloy's strains can be out by that much. Two B cations in equal amounts are in rock-salt order, whose gap may be far from a random alloy's. The layers share an AO plane at one interface and a BO₂ plane at the other, and the barriers are the mean of the two. Those planes leave no charge even where the cations' valences differ, so any electron gas is left out.", "definitions": "The barrier for electrons is the second layer's conduction edge less the first's, and that for holes is the first's valence edge less the second's. Of the four methods, the last is the result, and the only one that the check against measurements speaks of. The substrate only sets the lattice in the plane. Strain is positive under tension, against a lattice that in an alloy is interpolated linearly between calculated ones.", "barriers_from_the_first_layer_into_the_second_eV": {"r²SCAN": {"electrons": -0.708, "holes": -0.075}, "HSE06": {"electrons": -0.768, "holes": -0.063}, "dielectric-dependent hybrid": {"electrons": -0.808, "holes": -0.161}, "that hybrid with spin–orbit coupling": {"electrons": -0.792, "holes": -0.171}}, "calculated_alignment": "straddling (type I)", "layers": [{"material": "NaTa₀.₅Nb₀.₅O₃", "is_an_ordered_model_of_an_alloy": true, "strains_along_the_cell_vectors_in_the_plane_percent": [0.0, 0.0], "principal_strains_in_the_plane_percent": [0.0, 0.0], "strain_along_the_growth_percent": 0.15, "mean_bonds_A": {"Ta–O": 1.981, "Nb–O": 1.983}, "mean_B_O_B_angles_degrees": {"in the plane": 156.5, "across the plane": 157.8}, "electronic_permittivity_r2scan": 5.14, "share_of_exact_exchange": 0.195, "orbitals_of_the_edges_r2scan": {"valence": {"O 2p": 0.99}, "conduction": {"O 2p": 0.023, "Ta 5d": 0.408, "Nb 4d": 0.567}}, "gap_eV": {"r²SCAN": 2.796, "HSE06": 3.741, "dielectric-dependent hybrid": 4.011, "that hybrid with spin–orbit coupling": 3.959}, "structure_before_relaxing_A": {"symbols": ["O", "O", "O", "O", "O", "O", "O", "O", "O", "O", "O", "O", "Ta", "Nb", "Nb", "Ta", "Na", "Na", "Na", "Na"], "cell": [[5.491, 0.0, 0.0], [0.0, 5.491, 0.0], [0.0, 0.0, 7.766]], "positions": [[1.235475, 1.510025, -0.194136], [3.980975, 1.235475, 0.194136], [1.510025, 4.255525, -0.194136], [4.255525, 3.980975, 0.194136], [0.27457, 0.0, 1.9415], [2.47093, 2.7455, 1.9415], [1.235475, 1.510025, 4.077136], [3.980975, 1.235475, 3.688864], [1.510025, 4.255525, 4.077136], [4.255525, 3.980975, 3.688864], [-0.27457, 0.0, 5.8245], [3.02007, 2.7455, 5.8245], [0.0, 0.0, 0.0], [2.7455, 2.7455, 0.0], [0.0, 0.0, 3.883], [2.7455, 2.7455, 3.883], [2.7455, 0.0, 1.9415], [0.0, 2.7455, 1.9415], [2.7455, 0.0, 5.8245], [0.0, 2.7455, 5.8245]]}, "structure_after_relaxing_A": {"symbols": ["O", "O", "O", "O", "O", "O", "O", "O", "O", "O", "O", "O", "Ta", "Nb", "Nb", "Ta", "Na", "Na", "Na", "Na"], "cell": [[5.491, 0.0, 0.0], [0.0, 5.491, 0.0], [-0.000189, 0.0, 7.777749]], "positions": [[1.158606, 1.583044, 7.507061], [3.90628, 1.161435, 0.27056], [1.584531, 4.329565, 7.507189], [4.332205, 3.907956, 0.270689], [0.373944, 0.076251, 1.943396], [2.371462, 2.821751, 1.945479], [1.160685, 1.584065, 4.159435], [3.9042, 1.162456, 3.618186], [1.586611, 4.328544, 4.159563], [4.330126, 3.906935, 3.618314], [5.116867, -0.076251, 5.834354], [3.119349, 2.669249, 5.832271], [-0.0, 0.0, 0.0], [2.7455, 2.7455, -0.0], [-9.5e-05, 0.0, 3.888875], [2.745405, 2.7455, 3.888875], [2.762499, -0.132996, 1.944374], [-0.017094, 2.612504, 1.944501], [2.728312, 0.132996, 5.833375], [0.016905, 2.878496, 5.833249]]}}, {"material": "KNbO₃", "is_an_ordered_model_of_an_alloy": false, "strains_along_the_cell_vectors_in_the_plane_percent": [-2.85, -2.85], "principal_strains_in_the_plane_percent": [-2.85, -2.85], "strain_along_the_growth_percent": 1.17, "mean_bonds_A": {"Nb–O": 1.968}, "mean_B_O_B_angles_degrees": {"in the plane": 179.9, "across the plane": 180.0}, "electronic_permittivity_r2scan": 5.61, "share_of_exact_exchange": 0.178, "orbitals_of_the_edges_r2scan": {"valence": {"O 2p": 0.999}, "conduction": {"Nb 4d": 1.0}}, "gap_eV": {"r²SCAN": 2.013, "HSE06": 2.909, "dielectric-dependent hybrid": 3.041, "that hybrid with spin–orbit coupling": 2.997}, "structure_before_relaxing_A": {"symbols": ["O", "O", "O", "O", "O", "O", "O", "O", "O", "O", "O", "O", "Nb", "Nb", "Nb", "Nb", "K", "K", "K", "K"], "cell": [[5.491, 0.0, 0.0], [0.0, 5.491, 0.0], [0.0, 0.0, 8.131785]], "positions": [[1.235475, 1.510025, -0.203324], [3.980975, 1.235475, 0.203324], [1.510025, 4.255525, -0.203324], [4.255525, 3.980975, 0.203324], [0.274511, 0.0, 2.032946], [2.470989, 2.7455, 2.032946], [1.235475, 1.510025, 4.269216], [3.980975, 1.235475, 3.862569], [1.510025, 4.255525, 4.269216], [4.255525, 3.980975, 3.862569], [-0.274511, 0.0, 6.098839], [3.020011, 2.7455, 6.098839], [0.0, 0.0, 0.0], [2.7455, 2.7455, 0.0], [0.0, 0.0, 4.065893], [2.7455, 2.7455, 4.065893], [2.7455, 0.0, 2.032946], [0.0, 2.7455, 2.032946], [2.7455, 0.0, 6.098839], [0.0, 2.7455, 6.098839]]}, "structure_after_relaxing_A": {"symbols": ["O", "O", "O", "O", "O", "O", "O", "O", "O", "O", "O", "O", "Nb", "Nb", "Nb", "Nb", "K", "K", "K", "K"], "cell": [[5.491, 0.0, 0.0], [0.0, 5.491, 0.0], [0.0, 0.0, 8.085394]], "positions": [[1.372115, 1.373385, 8.085507], [4.117615, 1.372115, -0.000113], [1.373385, 4.118885, 8.085507], [4.118885, 4.117615, -0.000113], [-0.000135, -0.0, 2.021349], [2.745635, 2.7455, 2.021349], [1.372115, 1.373385, 4.042584], [4.117615, 1.372115, 4.04281], [1.373385, 4.118885, 4.042584], [4.118885, 4.117615, 4.04281], [5.491135, 0.0, 6.064046], [2.745365, 2.7455, 6.064046], [0.0, -0.0, 0.0], [2.7455, 2.7455, 0.0], [0.0, -0.0, 4.042697], [2.7455, 2.7455, 4.042697], [2.745504, 6e-06, 2.021349], [-4e-06, 2.745506, 2.021349], [2.745496, -6e-06, 6.064046], [4e-06, 2.745494, 6.064046]]}}], "superlattice": {"thicknesses_A": {"KNbO₃": 22.2, "NaTa₀.₅Nb₀.₅O₃": 25.3}, "atoms_held": [1, 3, 6, 8, 11, 14, 17, 20, 23, 26, 29, 31, 34, 36, 39, 42, 45, 48, 51, 53, 56, 59, 63, 66, 70, 73, 76, 79, 82, 85, 89, 92, 95, 98, 102, 105, 108, 111, 115, 118], "structure_before_relaxing_A": {"symbols": ["O", "O", "O", "O", "O", "O", "O", "O", "O", "O", "O", "O", "O", "O", "O", "O", "O", "O", "O", "O", "O", "O", "O", "O", "O", "O", "O", "O", "O", "O", "O", "O", "O", "Nb", "Nb", "Nb", "Nb", "Nb", "Nb", "Nb", "Nb", "Nb", "Nb", "Nb", "K", "K", "K", "K", "K", "K", "K", "K", "K", "K", "K", "O", "O", "O", "O", "O", "O", "O", "O", "O", "O", "O", "O", "O", "O", "O", "O", "O", "O", "O", "O", "O", "O", "O", "O", "O", "O", "O", "O", "O", "O", "O", "O", "O", "O", "O", "O", "O", "O", "O", "Ta", "Ta", "Ta", "Nb", "Nb", "Nb", "Nb", "Nb", "Nb", "Nb", "Ta", "Ta", "Ta", "Na", "Na", "Na", "Na", "Na", "Na", "Na", "Na", "Na", "Na", "Na", "Na", "Na"], "cell": [[5.491, 0.0, 0.0], [0.0, 5.491, 0.0], [-0.000614, 0.0, 47.512518]], "positions": [[1.372115, 1.373385, 0.000113], [1.372115, 1.373385, 8.085507], [1.372115, 1.373385, 16.170901], [4.117615, 1.372115, 8.085281], [4.117615, 1.372115, 16.170675], [1.373385, 4.118885, 0.000113], [1.373385, 4.118885, 8.085507], [1.373385, 4.118885, 16.170901], [4.118885, 4.117615, 8.085281], [4.118885, 4.117615, 16.170675], [5.490865, 0.0, 2.021349], [5.490865, 0.0, 10.106743], [-0.000135, 0.0, 18.192137], [2.745635, 2.7455, 2.021349], [2.745635, 2.7455, 10.106743], [2.745635, 2.7455, 18.192137], [1.372115, 1.373385, 4.042584], [1.372115, 1.373385, 12.127978], [1.372115, 1.373385, 20.213372], [4.117615, 1.372115, 4.04281], [4.117615, 1.372115, 12.128204], [4.117615, 1.372115, 20.213598], [1.373385, 4.118885, 4.042584], [1.373385, 4.118885, 12.127978], [1.373385, 4.118885, 20.213372], [4.118885, 4.117615, 4.04281], [4.118885, 4.117615, 12.128204], [4.118885, 4.117615, 20.213598], [0.000135, 0.0, 6.064046], [0.000135, 0.0, 14.14944], [2.745365, 2.7455, 6.064046], [2.745365, 2.7455, 14.14944], [2.745365, 2.7455, 22.234834], [-0.0, 0.0, -0.0], [-0.0, 0.0, 8.085394], [-0.0, 0.0, 16.170788], [2.7455, 2.7455, 8.085394], [2.7455, 2.7455, 16.170788], [-0.0, 0.0, 4.042697], [-0.0, 0.0, 12.128091], [-0.0, 0.0, 20.213485], [2.7455, 2.7455, 4.042697], [2.7455, 2.7455, 12.128091], [2.7455, 2.7455, 20.213485], [2.745504, 6e-06, 2.021349], [2.745504, 6e-06, 10.106743], [2.745504, 6e-06, 18.192137], [-4e-06, 2.745506, 2.021349], [-4e-06, 2.745506, 10.106743], [-4e-06, 2.745506, 18.192137], [2.745496, 5.490994, 6.064046], [2.745496, 5.490994, 14.14944], [4e-06, 2.745494, 6.064046], [4e-06, 2.745494, 14.14944], [4e-06, 2.745494, 22.234834], [1.158748, 1.583044, 23.908582], [1.158559, 1.583044, 31.686332], [1.15837, 1.583044, 39.46408], [3.906233, 1.161435, 24.44983], [3.906044, 1.161435, 32.22758], [3.905855, 1.161435, 40.005328], [3.90628, 1.161435, 0.27056], [1.584673, 4.329565, 23.90871], [1.584484, 4.329565, 31.686459], [1.584295, 4.329565, 39.464208], [4.332158, 3.907956, 24.44996], [4.331969, 3.907956, 32.227708], [4.33178, 3.907956, 40.005458], [4.332205, 3.907956, 0.270689], [0.373897, 0.076251, 26.122666], [0.373708, 0.076251, 33.900416], [0.373519, 0.076251, 41.678164], [2.371415, 2.821751, 26.12475], [2.371226, 2.821751, 33.902498], [2.371037, 2.821751, 41.680248], [1.160638, 1.584065, 28.338706], [1.160449, 1.584065, 36.116454], [1.16026, 1.584065, 43.894204], [3.904153, 1.162456, 27.797456], [3.903964, 1.162456, 35.575206], [3.903775, 1.162456, 43.352954], [1.586564, 4.328544, 28.338834], [1.586375, 4.328544, 36.116582], [1.586186, 4.328544, 43.894332], [4.330079, 3.906935, 27.797584], [4.32989, 3.906935, 35.575333], [4.329701, 3.906935, 43.353082], [5.117009, 5.414749, 22.235876], [5.11682, 5.414749, 30.013624], [5.116631, 5.414749, 37.791374], [5.116442, 5.414749, 45.569122], [3.119302, 2.669249, 30.011542], [3.119113, 2.669249, 37.78929], [3.118924, 2.669249, 45.56704], [-4.7e-05, 0.0, 24.17927], [-0.000236, 0.0, 31.957019], [-0.000425, 0.0, 39.734768], [2.745453, 2.7455, 24.17927], [2.745264, 2.7455, 31.957019], [2.745075, 2.7455, 39.734768], [2.7455, 2.7455, -0.0], [-0.000142, 0.0, 28.068146], [-0.000331, 0.0, 35.845894], [-0.00052, 0.0, 43.623644], [2.745358, 2.7455, 28.068146], [2.745169, 2.7455, 35.845894], [2.74498, 2.7455, 43.623644], [2.762452, 5.358004, 26.123644], [2.762263, 5.358004, 33.901394], [2.762074, 5.358004, 41.679142], [5.473859, 2.612504, 26.123772], [5.47367, 2.612504, 33.90152], [5.473481, 2.612504, 41.67927], [2.728454, 0.132996, 22.234896], [2.728265, 0.132996, 30.012645], [2.728076, 0.132996, 37.790395], [2.727887, 0.132996, 45.568144], [0.016858, 2.878496, 30.01252], [0.016669, 2.878496, 37.790268], [0.01648, 2.878496, 45.568018]]}, "structure_after_relaxing_A": {"symbols": ["O", "O", "O", "O", "O", "O", "O", "O", "O", "O", "O", "O", "O", "O", "O", "O", "O", "O", "O", "O", "O", "O", "O", "O", "O", "O", "O", "O", "O", "O", "O", "O", "O", "Nb", "Nb", "Nb", "Nb", "Nb", "Nb", "Nb", "Nb", "Nb", "Nb", "Nb", "K", "K", "K", "K", "K", "K", "K", "K", "K", "K", "K", "O", "O", "O", "O", "O", "O", "O", "O", "O", "O", "O", "O", "O", "O", "O", "O", "O", "O", "O", "O", "O", "O", "O", "O", "O", "O", "O", "O", "O", "O", "O", "O", "O", "O", "O", "O", "O", "O", "O", "Ta", "Ta", "Ta", "Nb", "Nb", "Nb", "Nb", "Nb", "Nb", "Nb", "Ta", "Ta", "Ta", "Na", "Na", "Na", "Na", "Na", "Na", "Na", "Na", "Na", "Na", "Na", "Na", "Na"], "cell": [[5.491, 0.0, 0.0], [0.0, 5.491, 0.0], [-0.000614, 0.0, 47.512518]], "positions": [[1.193687, 1.532556, -0.131873], [1.372115, 1.373385, 8.085507], [1.323959, 1.412178, 16.154978], [4.117615, 1.372115, 8.085281], [4.080098, 1.348085, 16.170753], [1.552775, 4.277615, -0.130962], [1.373385, 4.118885, 8.085507], [1.370442, 4.130996, 16.150978], [4.118885, 4.117615, 8.085281], [4.107209, 4.122297, 16.176956], [5.54537, -0.000401, 2.035881], [5.490865, 0.0, 10.106743], [0.029278, -0.004489, 18.184061], [2.692589, 2.74465, 2.033711], [2.745635, 2.7455, 10.106743], [2.708138, 2.736678, 18.178703], [1.380722, 1.372289, 4.079146], [1.372115, 1.373385, 12.127978], [1.539377, 1.183007, 20.302298], [4.152762, 1.411875, 4.037566], [4.117615, 1.372115, 12.128204], [4.239993, 1.475128, 20.115804], [1.372533, 4.121711, 4.078903], [1.373385, 4.118885, 12.127978], [1.237119, 3.964132, 20.220887], [4.09102, 4.152985, 4.037523], [4.118885, 4.117615, 12.128204], [3.997273, 4.219002, 20.202088], [-0.009143, -0.000293, 6.071536], [0.000135, 0.0, 14.14944], [2.755855, 2.74514, 6.071098], [2.745365, 2.7455, 14.14944], [2.836193, 2.686765, 22.188597], [-0.027548, 0.073462, 0.011111], [-0.0, 0.0, 8.085394], [0.03204, -0.005285, 16.157274], [2.7455, 2.7455, 8.085394], [2.771987, 2.737948, 16.1685], [-0.002942, -0.036998, 4.051203], [-0.0, 0.0, 12.128091], [0.003498, 0.054074, 20.189669], [2.739052, 2.708247, 4.053512], [2.7455, 2.7455, 12.128091], [2.740096, 2.792869, 20.204838], [2.736476, -0.010227, 2.067455], [2.745504, 6e-06, 10.106743], [2.756559, 0.008954, 18.173754], [0.008879, 2.735336, 2.06736], [-4e-06, 2.745506, 10.106743], [-0.004965, 2.762926, 18.15537], [2.744537, 5.483556, 6.073981], [2.745496, 5.490994, 14.14944], [-0.000146, 2.738311, 6.073752], [4e-06, 2.745494, 14.14944], [-0.005084, 2.761652, 22.173447], [1.170771, 1.606153, 24.132786], [1.158559, 1.583044, 31.686332], [1.159191, 1.57612, 39.463652], [3.937123, 1.192716, 24.335897], [3.906044, 1.161435, 32.22758], [3.894209, 1.14414, 40.000697], [3.907104, 1.151874, 0.097491], [1.652807, 4.393883, 23.959315], [1.584484, 4.329565, 31.686459], [1.585016, 4.323246, 39.460819], [4.353606, 3.92265, 24.370947], [4.331969, 3.907956, 32.227708], [4.34558, 3.889865, 39.997078], [4.330711, 3.897656, 0.097862], [0.315388, 0.008795, 26.133193], [0.373708, 0.076251, 33.900416], [0.360767, 0.078993, 41.671281], [2.458859, 2.864559, 26.135787], [2.371226, 2.821751, 33.902498], [2.386458, 2.834583, 41.67347], [1.163723, 1.580274, 28.304133], [1.160449, 1.584065, 36.116454], [1.110635, 1.647898, 43.846908], [3.885225, 1.124959, 27.803822], [3.903964, 1.162456, 35.575206], [3.885346, 1.165765, 43.383423], [1.612358, 4.33051, 28.352947], [1.586375, 4.328544, 36.116582], [1.632395, 4.390596, 43.849156], [4.383846, 3.855244, 27.862401], [4.32989, 3.906935, 35.575333], [4.344789, 3.912311, 43.388054], [5.331359, 5.505977, 22.197157], [5.121164, 5.422601, 30.019504], [5.116631, 5.414749, 37.791374], [5.226864, 5.433293, 45.568559], [3.120096, 2.640678, 30.020582], [3.119113, 2.669249, 37.78929], [3.010555, 2.689871, 45.567044], [0.037036, -0.043839, 24.173987], [-0.000236, 0.0, 31.957019], [-0.012831, 0.030956, 39.7287], [2.732974, 2.715823, 24.190172], [2.745264, 2.7455, 31.957019], [2.749847, 2.779907, 39.727922], [2.776167, 2.818791, 0.013425], [-0.031561, 0.061787, 28.07334], [-0.000331, 0.0, 35.845894], [0.028307, -0.058673, 43.612438], [2.759516, 2.818919, 28.088781], [2.745169, 2.7455, 35.845894], [2.722744, 2.688518, 43.613392], [2.737905, 5.402522, 26.081478], [2.762263, 5.358004, 33.901394], [2.761965, 5.353137, 41.690813], [5.506041, 2.657369, 26.12345], [5.47367, 2.612504, 33.90152], [5.473204, 2.600767, 41.692243], [2.807315, 0.055572, 22.165082], [2.718958, 0.166649, 30.017316], [2.728076, 0.132996, 37.790395], [2.762812, 0.101083, 45.598683], [0.025147, 2.902493, 30.002248], [0.016669, 2.878496, 37.790268], [-0.014425, 2.844325, 45.599732]]}}, "run_times": ["r²SCAN relaxation of a strained layer in the DFT code, 4 runs (20 atoms): 45 to 72 s each on 16 vCPUs (AMD EPYC, Intel Xeon).", "r²SCAN bands and permittivity of a strained layer in the DFT code, 2 runs (20 atoms): 49 to 68 s each on 16 vCPUs (AMD EPYC, Intel Xeon).", "r²SCAN, HSE06, dielectric-dependent hybrid and spin–orbit levels of a strained layer in the DFT code, 2 runs (20 atoms): 90 s each on 16 vCPUs (AMD EPYC).", "r²SCAN relaxation of the superlattice (120 atoms): 219 s on 16 vCPUs (AMD EPYC)."]}